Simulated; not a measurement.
{"formula": "SrHgPaBr6", "space_group": "P-31c", "property": "band gap", "method": {"name": "HSE06, without phonons or spin–orbit coupling", "program": "dft", "known_error": "We have no test on such magnets, and in our tests on four magnetic dioxides of actinides HSE06 missed the measured gap by 0.3 eV on average."}, "notes": ["The least direct gap is taken within one spin.", "Spin–orbit coupling, which is left out, splits a partly filled f shell, and may change this gap markedly.", "The remaining notes are on the crystal's structure and ground state.", "Few compounds of Pa have been made, so a missing competing phase is likelier than usual.", "A partly filled 5f shell has several states in r²SCAN, and a calculation can end in one that is up to 0.1 eV per atom above the lowest, with another gap and another ranking of the magnetic orders.", "r²SCAN puts the filled 5f levels of protactinium too high and the empty ones too low, so the real gap may be much wider than r²SCAN's, as it was by 1.5 to 2 eV in our tests of three dioxides.", "r²SCAN+rVV10 can choose the wrong magnetic order, or give one to a crystal that really has none."], "caution": "The crystal's structure or ground state is in some doubt; see the notes after the results.", "structure": {"cell": {"a": 7.751, "c": 13.992}, "sites": [["Sr", "2c", "1/3", "2/3", 0.25], ["Hg", "2b", 0, 0, 0], ["Pa", "2d", "2/3", "1/3", 0.25], ["Br", "12i", 0.0231, 0.3948, 0.6313]], "relaxed_in": "r²SCAN+rVV10", "starting_structure": "a calculated one from the Alexandria database"}, "values": {"band_gap_eV": 2.61, "gap_type": "indirect", "valence_top_at": "Γ", "conduction_bottom_at": "M", "least_direct_gap_eV": 2.74, "least_direct_gap_at": "Γ", "band_gap_with_spin_orbit_eV": null}, "ground_state": {"method": "r²SCAN+rVV10", "program": "dft", "energy_above_hull_meV_per_atom": 103, "band_gap_eV": 1.18, "band_gap_with_spin_orbit_eV": 0.94, "magnetic_order": "ferromagnetic", "kind_of_order_is_decided_in_this_method": false}, "notes_on_the_results": {"notes": ["Both edges belong to the majority spin.", "HSE06 with spin–orbit coupling isn't set up here for magnets. The change that the coupling makes in r²SCAN+rVV10 would leave a gap of 2.37 eV, but what it does to this partly filled shell there needn't hold in HSE06.", "The remaining notes are on the crystal's structure and ground state.", "The crystal's relaxation moved far from the starting structure.", "The crystal's strongest bonds, judged by their lengths, formed layers before its relaxation, and now form a three-dimensional network.", "The ground state's moments on protactinium are the spins alone, without the orbital moments that spin–orbit coupling brings. The real moments on protactinium, and their order, may be quite different, or they may vanish.", "The magnetic order is undecided, since the lowest states are too close to rank with confidence. The spins lie 7.8 Å or more apart and hardly couple, so they would be paramagnetic at all but the lowest temperatures."]}, "run_times": {"this_property": ["HSE06 single point with band energies (18 atoms, 12 k-points, bands at 2 k-points, spin-polarised): 7.9 min on 16 vCPUs (Intel Xeon).", "HSE06 single point with band energies (18 atoms, 12 k-points, bands at 2 k-points, spin-polarised): 2.9 min on 32 vCPUs (Intel Xeon).", "PBEsol+U single point, 2 runs (18 atoms, 2×2×2 k-mesh, spin-polarised): 20 to 28 s each on 4 vCPUs (Intel Xeon).", "PBEsol+U search for the lowest filling of the orbitals (18 atoms, 2×2×2 k-mesh, spin-polarised, light settings): 20 s on 4 vCPUs (Intel Xeon).", "Together these used 3.7 vCPU-hours."]}}